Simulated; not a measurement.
{"formula": "TaNbSe", "space_group": "P4/nmm", "property": "plasma frequency and Fermi velocity", "method": {"name": "r²SCAN+rVV10", "program": "The DFT code and BoltzTraP2 26.3.1", "known_error": "In our tests on 28 metals, its plasma frequencies missed the measured ones by 13% in the median and were mostly too high, most of all in the magnets Fe and FeSn, at 1.7 and 2.6 times the measured."}, "notes": ["BoltzTraP2 interpolated the bands from 1125 irreducible k-points. The sums over the Fermi surface are at 300 K, without spin–orbit coupling. The plasma frequency is Drude's, unscreened. All electrons are taken to have one mean free path λ, which isn't calculated. Correlations that make electrons heavier are left out."], "values": {"plasma_frequency_eV": 3.06, "rms_fermi_velocity_1e5_m_per_s": 3.44, "resistivity_times_mean_free_path_1e-16_ohm_m2": 20.5, "lowest_plasma_frequency_eV": 2.37, "highest_plasma_frequency_eV": 3.35, "resistivity_times_mean_free_path_along_best_axis_1e-16_ohm_m2": 17.7, "resistivity_times_mean_free_path_along_worst_axis_1e-16_ohm_m2": 30.0}, "structure": {"origin_choice": 2, "cell": {"a": 3.377, "c": 9.897}, "sites": [["Ta", "2c", 0.25, 0.25, 0.0775], ["Nb", "2c", 0.25, 0.25, 0.7547], ["Se", "2c", 0.25, 0.25, 0.3629]], "relaxed_in": "r²SCAN+rVV10", "starting_structure": "a calculated one from the Open Quantum Materials Database"}, "ground_state": {"method": "r²SCAN+rVV10", "program": "dft", "energy_above_hull_meV_per_atom": 0, "magnetic_order": "none"}, "notes_on_the_results": {"notes": ["The plasma frequency is 3.35 eV in the ab plane and 2.37 along c, with a root mean square of 3.06. On their own k-mesh, these sums have 0.57 states per eV and atom at the Fermi level.", "The resistivity times λ is 17.7 × 10⁻¹⁶ Ω m² in the ab plane and 30.0 along c, with a harmonic mean of 20.5."]}, "run_times": {"this_property": ["r²SCAN+rVV10 single point with band energies, 2 runs (6 atoms, 384 k-points): 10 s (bands at 84 k-points) and 17 s (bands at 180 k-points) on 4 vCPUs (AMD EPYC).", "r²SCAN+rVV10 single point with band energies, 5 runs (6 atoms, 384 k-points): from 8 s (bands at 320 k-points) to 16 s (bands at 1,125 k-points) on 16 vCPUs, summing to 52 s.", "BoltzTraP2, band interpolation and Boltzmann transport, 4 runs (6 atoms, 6 bands): from 4 s (84 irreducible k-points) to 11 s (1,125 irreducible k-points) on 4 vCPUs (AMD EPYC), summing to 23 s.", "Together these used 17 vCPU-minutes."]}}